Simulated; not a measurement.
{"formula": "MgGa2Cl8", "space_group": "C2/c", "property": "spin–orbit splittings at the band edges", "method": {"name": "r²SCAN with spin–orbit coupling", "program": "dft", "known_error": "In our tests on 11 semiconductors with no atom heavier than tellurium, r²SCAN's split-off energies were typically 5% under the measured ones (in Carrier and Wei, arXiv:cond-mat/0403409), while its gaps are usually too narrow, and its spin splittings have had only one test against measurement (Sakano et al., arXiv:1205.3005)."}, "notes": ["The bands, and so the gap, were made self-consistent with spin–orbit coupling, with no atom moved.", "The crystal has an inversion, which with time reversal keeps every level twofold, so no band's spins are split.", "The remaining notes are on the crystal's structure and ground state.", "The gap of a halide in r²SCAN+rVV10 is typically 25 to 35% too narrow, by our tests."], "caution": "The crystal's structure or ground state is in some doubt; see the notes after the results.", "values": {"r²SCAN_gap_without_the_coupling_eV": 4.72, "r²SCAN_gap_with_the_coupling_eV": 4.71, "valence_top_at": "Γ", "conduction_bottom_at": "Γ", "valence_spin_splitting_meV": 0, "valence_spin_splitting_coefficient_α_eV_Å": 0, "conduction_spin_splitting_meV": 0, "conduction_spin_splitting_coefficient_α_eV_Å": 0}, "structure": {"cell": {"a": 17.03, "b": 7.514, "c": 11.691, "beta": 131.86}, "sites": [["Mg", "4e", 0, -0.0134, 0.25], ["Ga", "8f", 0.0902, 0.2578, 0.536], ["Cl", "8f", 0.0716, 0.2273, 0.1898], ["Cl", "8f", 0.0897, 0.2552, 0.7245], ["Cl", "8f", 0.1594, 0.0124, 0.5291], ["Cl", "8f", 0.1662, 0.4937, 0.5525]], "relaxed_in": "r²SCAN+rVV10", "starting_structure": "a calculated one from the Alexandria database"}, "ground_state": {"method": "r²SCAN+rVV10", "program": "dft", "energy_above_hull_meV_per_atom": 0, "magnetic_order": "none"}, "notes_on_the_results": {"notes": ["Without the coupling, neither edge is a threefold level that lies clear of the other bands, so no split-off energy is given.", "The remaining notes are on the crystal's structure and ground state.", "The crystal's relaxation moved far from the starting structure."]}, "run_times": {"this_property": ["r²SCAN single point (22 atoms, 18 k-points): 16 s on 4 vCPUs (Intel Xeon).", "r²SCAN single point (22 atoms, 75 k-points): 14 s on 16 vCPUs (Intel Xeon).", "r²SCAN single point with band energies (22 atoms, 18 k-points, bands at 46 k-points): 27 s on 16 vCPUs (Intel Xeon).", "r²SCAN single point with band energies (22 atoms, 18 k-points, bands at 5 k-points): 22 s on 4 vCPUs (Intel Xeon).", "r²SCAN+SOC single point with band energies (22 atoms, 18 k-points, with a search for the band edges over many further k-points): 12 s on 16 vCPUs (AMD EPYC).", "Together these used 17 vCPU-minutes."]}}